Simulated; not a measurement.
{"formula": "La3Ni4Ga4", "space_group": "I-43m", "property": "electric field gradients and quadrupole couplings", "method": {"name": "r²SCAN", "program": "our DFT code", "known_error": "In our tests on 74 crystals, none a known magnet or with a U, 83 quadrupole couplings lay typically 10% from the measured ones, but small ones can be far off, and in four salts with nearly degenerate d orbitals Fe's Mössbauer splittings were mostly 1.6 to 3 times too large."}, "notes": ["The gradients are for atoms at rest. Vzz is the tensor's principal value of largest size. A coupling is the size of eQVzz/h, for the isotope's tabulated quadrupole moment Q (Stone, IAEA, INDC(NDS)-0833, 2021).", "The gradient at Ni is less sure than the known error says. In our repeats of gradients over 0.3 × 10²¹ V/m² that passed our other checks, our DFT code's and VASP's sizes differed by over a quarter at 17 of 48 sites of Ni and 12 of 44 of Ir, against 4% of all others.", "The gradients are those of the magnetic state, whose order, uneven filling of the orbitals or slight distortion can give a site a gradient or an asymmetry that the structure's symmetry forbids. Where it makes a site's atoms differ, the largest is given. An NQR line leaves out the hyperfine field of that order, which would split it."], "caution": "Some of these results are doubtful; see the notes after them.", "structure": {"cell": {"a": 7.469}, "sites": [["La", "6b", 0, 0.5, 0.5], ["Ni", "8c", 0.1204, 0.1204, 0.1204], ["Ga", "8c", 0.3031, 0.3031, 0.3031]], "relaxed_in": "r²SCAN", "starting_structure": "a calculated one from the Alexandria database"}, "values": {"sites": {"La": {"Vzz_1e21_V_per_m2": -22.8, "asymmetry": 0.0, "isotope": "139La", "quadrupole_coupling_size_MHz": 114, "highest_NQR_line_MHz": 24.4}, "Ni": {"Vzz_1e21_V_per_m2": -0.6, "asymmetry": 0.0, "isotope": "61Ni", "quadrupole_coupling_size_MHz": 2.34, "highest_NQR_line_MHz": 1.17}, "Ga": {"Vzz_1e21_V_per_m2": -9.01, "asymmetry": 0.0, "Vzz_axis": "along ⟨111⟩ (towards a neighbouring Ni)", "isotope": "69Ga", "quadrupole_coupling_size_MHz": 37.3, "highest_NQR_line_MHz": 18.6}}}, "ground_state": {"method": "r²SCAN", "program": "our DFT code", "energy_above_hull_meV_per_atom": 23, "magnetic_order": "ferromagnetic"}, "notes_on_the_results": {"notes": ["Among the atoms of Ga, Vzz lies along 4 different directions.", "By Löwdin's projections, Ga's p orbital along the axis of Vzz holds 0.93 electrons, and the two across it 0.75 each on average. These counts move charge from anions to cations, so they compare only between sites with like neighbours, and to about 0.03 electron. In our tests an imbalance of under 0.2 electron followed the gradient poorly.", "At La and Ni, a coarser mesh of k-points may change the gradient by up to a quarter, or by 0.04 × 10²¹ V/m² where it is small.", "The remaining notes are on the crystal's structure and ground state.", "DFT often gives a metal weak moments that the real one lacks, so this one's may not be real."]}, "run_times": {"this_property": ["Our DFT code, r²SCAN single point with electric field gradients (11 atoms, 10×10×10 k-mesh, spin-polarised): 37 s on 16 vCPUs (AMD EPYC).", "Our DFT code, r²SCAN single point with electric field gradients (11 atoms, 8×8×8 k-mesh, spin-polarised): 65 s on 4 vCPUs (AMD EPYC).", "Our DFT code, r²SCAN single point (11 atoms, 8×8×8 k-mesh, spin-polarised): 90 s on 4 vCPUs (AMD EPYC).", "Together these used 20 vCPU-minutes."]}}